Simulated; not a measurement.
{"formula": "Sm2CoScO6", "space_group": "P2_1/c", "property": "point defect", "of": {"defect": "Co vacancy"}, "method": {"name": "HSE06 supercell at one k-point, with the atoms held where r²SCAN left them after a search in PBEsol, and corrected for its size", "program": "VASP 6.6.1, with our DFT code for the band gap and the permittivities, and pydefect 0.10.1 for the correction"}, "notes": ["Charges from +1 to −3 were calculated, in a supercell of 80 atoms whose images lie 10.8 Å apart. There, at one mean-value k-point, away from Γ, VASP relaxed 32 defect structures with PBEsol, and then, with r²SCAN, the best at each charge that the defect held. A relaxation stops, often at its first step in the second functional, once it is predicted to gain under 4 meV more in the first or 8 meV in the second, and that gain is counted. One that runs out of steps may have up to 50 meV left. The size correction (after Kumagai and Oba) uses a static permittivity of 17.7 to 19.8 by axis.", "Only the nearest neighbours are listed, so longer bonds may be left out. The host's Co may turn high-spin beside a defect, which wasn't sought, so lower states may have been missed.", "HSE06 may make the gap of a non-magnetic compound of Co far too wide, as it does pyrite's by over 1 eV, so levels may lie nearer one edge or both than is given.", "The remaining notes are on the crystal's structure and ground state.", "Sm is calculated as trivalent, with its 4f electrons held in the core, so their moment and levels are left out. Its PAW file is pslibrary's, regenerated with an added f projector that was set by agreement with VASP.", "Sm's empty 4f level may really lie below the conduction band, and narrow the gap.", "The gap in r²SCAN is usually too narrow, unless a real 4f level lies inside it."], "caution": "Some of these results are doubtful; see the notes after them.", "values": {"host_band_gap_eV": 4.3, "stable_charges": null, "transition_levels": [{"charges": "+1/-2", "above_valence_band_eV": null, "below_conduction_band_eV": null}, {"charges": "-2/-3", "above_valence_band_eV": 1.0, "below_conduction_band_eV": 3.3}]}, "structure": {"cell": {"a": 5.378, "b": 5.567, "c": 9.348, "beta": 124.58}, "sites": [["Sm", "4e", 0.2346, 0.0569, 0.7495], ["Co", "2a", 0, 0, 0], ["Sc", "2d", 0.5, 0, 0.5], ["O", "4e", 0.143, 0.2135, 0.4504], ["O", "4e", 0.2396, 0.6965, 0.4523], ["O", "4e", 0.3322, 0.0264, 0.2398]], "relaxed_in": "r²SCAN", "starting_structure": "a calculated one from the Alexandria database"}, "ground_state": {"method": "r²SCAN", "program": "our DFT code", "energy_above_hull_meV_per_atom": 9, "magnetic_order_without_4f_moments": "none"}, "notes_on_the_results": {"notes": ["VASP then ran HSE06 on four of the defect's structures and on the perfect cell, with the atoms held. Those are the states that were stable in r²SCAN or might become so, and the hybrid hasn't tested any other charge. The valence-band top is the perfect cell's highest level, moved by r²SCAN's step from its k-point to the true top, and the gap of 4.3 eV is HSE06's by our DFT code. The 4f electrons of Sm are held in the core, so any band edge, level or trapping that they would bring is left out.", "As the Fermi level rises through the gap, the defect's charge seems to go from +1 to −2, then −3. (+1/−2) isn't settled: at a charge of 0, its hole might trap itself in so polar a crystal, and no distortion that would trap it was calculated. The charge of +1 may not be stable at all, since the state at a charge of 0 may lie lower. (−2/−3) lies 1.00 eV above the valence-band top and 3.30 eV below the conduction-band bottom.", "Counting from the valence-band top, the study from r²SCAN's energies, in the same gap, has (+1/−3) unsettled at 0.98 eV.", "At a charge of −3, its 6 nearest O (at first 1.93 Å away) move about 0.2 Å outwards. At a charge of −2, with one unpaired electron and 91% of the atoms' spin on one Co, its 6 nearest O (at first 1.93 Å away) move about 0.2 Å outwards. At a charge of +1, one O atom nearby moves 1.5 Å towards the site, and then has 2 O at 1.45 to 1.48 Å.", "At a charge of +1, HSE06 leaves a force of 1.4 eV/Å, net of any in the perfect cell, on an atom, so that state might gain up to some tenths of an eV by relaxing.", "At a charge of +1 at least one starting structure didn't settle, or rearranged the whole cell, and is left out. At a charge of −1 or above, the vacancy's holes can bond the anions around it in many ways. So further starting structures brought those anions together, or moved one towards the empty site. The most promising new structures, if any, were also relaxed in r²SCAN, and count where it finds them clearly lower. A still lower one isn't ruled out.", "These further numbers aren't settled. By HSE06's own states, at +1, −1, −2 and −3, (+1/−2) lies 0.99 eV above the valence-band top.", "The study in r²SCAN has these doubts, which the hybrid hasn't tested. With the Fermi level at the conduction-band bottom, Sc on Co's site and a distant vacancy of Sc together cost 1.7 eV less, so there this vacancy may turn into such a pair."], "on_the_method": {"known_error": "This sort of defect wasn't checked systematically, but donors' levels deeper than 0.1 eV were 0.3 eV from measured ones on average, and anion vacancies' 0.5 eV."}}, "run_times": {"this_property": ["Our DFT code, r²SCAN single point (20 atoms, 36 k-points): 12 s on 4 vCPUs (Intel Xeon).", "Our DFT code, HSE06 single point with band energies (20 atoms, 54 k-points, bands at 3 k-points): 1.9 min on 16 vCPUs (AMD EPYC).", "Our DFT code, r²SCAN single point with band energies (20 atoms, 90 k-points, bands at 4 k-points): 24 s on 4 vCPUs (Intel Xeon).", "Our DFT code, r²SCAN DFPT Γ-point phonons, permittivity and Born charges with their ground state (20 atoms, 72 k-points, 288-point k-mesh for the field's response in a reduced basis): 17 min on 16 vCPUs (Intel Xeon).", "pydefect, finite-size charge corrections, 43 runs: 2 to 4 s each on 4 vCPUs, summing to 1.8 min.", "Its runs, timed or not, include those on the perfect crystal, and the semilocal search for the defect's structures."]}}